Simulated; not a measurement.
{"formula": "Cs2KSnBr6", "space_group": "I4/m", "property": "relaxed structure and formation energy", "method": {"name": "r²SCAN+rVV10", "program": "dft"}, "notes": ["A learned potential took the relaxation's first steps, and DFT finished it. No distortion of lower symmetry was looked for, except any that an order of spins or orbitals brings, so the crystal may be unstable against one.", "The values with spin–orbit coupling rest on a further run, with no atom moved and the spins started along c. All the others leave it out.", "The hull is built from a list of measured and predicted phases of these elements, in the same method. Most of those were relaxed by a learned potential and then loosely by DFT, which in a few left the potential's cell as it was.", "A label such as Br1 counts that element's sites, in the structure's order.", "The formation energy is relative to bcc Cs, bcc K, grey Sn and solid Br₂.", "Our list of phases has no other structure of this formula, so none was compared.", "Its gap is called direct or indirect in the zone of the magnetic cell, which is twice as large as the crystal's primitive cell and folds its bands.", "r²SCAN+rVV10 can choose the wrong magnetic order, or give one to a crystal that really has none."], "caution": "Some of these results are doubtful; see the notes after them.", "values": {"formation_energy_eV_per_atom": -1.53, "energy_above_hull_meV_per_atom": 67, "cohesive_energy_eV_per_atom": 3.01, "band_gap_eV": 0.23, "gap_is_direct": false, "least_direct_gap_eV": 0.41, "density_g_per_cm3": 3.9, "volume_Å3_per_atom": 38.44, "magnetic_order": "antiferromagnetic", "kind_of_order_is_decided_in_this_method": true, "net_moment_μB_per_formula_unit": 0.0, "formation_energy_with_spin_orbit_eV_per_atom": -1.526, "band_gap_with_spin_orbit_eV": 0.22, "dimensions_of_bonding": 3, "is_polar": false, "nearest_neighbours_Å": {"Sn–Br": 2.75, "K–Br": 3.11, "Cs–Br": 3.66}, "neighbours": {"Cs": "8 Br (4 at 3.66 and 4 at 4.02 Å) [4 more Br at 4.64 Å]", "K": "6 Br (4 at 3.11 and 2 at 3.16 Å) [KBr₆ octahedron]", "Sn": "6 Br (4 at 2.75 and 2 at 2.79 Å) [SnBr₆ octahedron]", "Br1": "1 Sn at 2.79 Å, 1 K at 3.16 Å and 4 Cs at 4.02 Å", "Br2": "1 Sn at 2.75 Å, 1 K at 3.11 Å and 2 Cs at 3.66 Å"}, "lowest_mixture_of_other_formulas": [{"formula": "Cs2SnBr6", "space_group": "Fm-3m", "share_of_atoms": 0.45, "formation_energy_eV_per_atom": -1.459, "structure_is_from": "the Materials Project"}, {"formula": "Cs4SnBr6", "space_group": "R-3c", "share_of_atoms": 0.236, "formation_energy_eV_per_atom": -1.741, "structure_is_by_analogy": true}, {"formula": "KBr", "space_group": "Fm-3m", "share_of_atoms": 0.2, "formation_energy_eV_per_atom": -1.979, "structure_is_from": "the Materials Project"}, {"formula": "CsSn2Br5", "space_group": "I4/mcm", "share_of_atoms": 0.114, "formation_energy_eV_per_atom": -1.18, "structure_is_from": "the Materials Project"}], "energy_above_that_mixture_meV_per_atom": 67}, "structure": {"cell": {"a": 8.037, "c": 11.903}, "sites": [["Cs", "4d", 0, 0.5, 0.25], ["K", "2a", 0, 0, 0], ["Sn", "2b", 0, 0, 0.5], ["Br", "4e", 0, 0, 0.2659], ["Br", "8h", 0.2032, 0.3288, 0]], "relaxed_in": "r²SCAN+rVV10", "before_relaxation": {"source": "a calculated one from the Open Quantum Materials Database", "space_group": "I4/m", "cell": {"a": 8.275, "c": 12.146}, "sites": [["Cs", "4d", 0, 0.5, 0.25], ["K", "2a", 0, 0, 0], ["Sn", "2b", 0, 0, 0.5], ["Br", "4e", 0, 0, 0.267], ["Br", "8h", 0.2043, 0.334, 0]]}}, "notes_on_the_results": {"notes": ["In r²SCAN+rVV10, a gap as narrow as this crystal's is often half the real one, or less.", "By the formula's charges, its Sn has a partly filled s shell, so in the real crystal those ions may split into two valences, and have no moments. In our tests the lowest forms of BaBiO₃, SrBiO₃ and BiO₂ had two Bi sites and no moments."], "on_the_method": {"known_error": "On compounds with a large volume per atom in our tests, it missed measured formation enthalpies by 0.06 eV per atom and volumes by 1.7% on average. Its competing phases and elements may have used any of our builds. Put on one zero, their energies agreed within 0.13 meV per atom in nine of ten, but about one magnetic run in fifty ended in another state."}}, "run_times": {"relaxation_and_ground_state": ["The learned potential PET-MAD, first guess at the structure, which DFT may not use (10 atoms): 11 s on 4 vCPUs (AMD EPYC).", "r²SCAN+rVV10 single point, 3 runs (10 atoms): from 9 s (4×4×4 k-mesh, light settings) to 17 s (4×4×4 k-mesh, spin-polarised, light settings) on 4 vCPUs (Intel Xeon), summing to 41 s.", "r²SCAN+rVV10 single point, 3 runs (20 atoms, 32 k-points, spin-polarised, light settings): 14 to 18 s each on 16 vCPUs, summing to 48 s.", "r²SCAN+rVV10 relaxation, 3 runs (spin-polarised): from 18 s (10 atoms, 5×5×5 k-mesh, 6 steps) to 28 s (20 atoms, 108 k-points, 2 steps) on 16 vCPUs (Intel Xeon), summing to 68 s.", "r²SCAN+rVV10 single point with band energies, 3 runs (20 atoms, spin-polarised): from 26 s (3×3×3 k-mesh, bands at 9 k-points) to 67 s (108 k-points, bands at 48 k-points) on 16 vCPUs (Intel Xeon), summing to 2.5 min.", "r²SCAN+rVV10+SOC single point with band energies (20 atoms, 3×3×3 k-mesh, bands at 9 k-points): 88 s on 16 vCPUs (Intel Xeon).", "Together these used 97 vCPU-minutes."]}}